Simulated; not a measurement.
{"formula": "LiPaCl6", "space_group": "C2/m", "property": "refractive index and optical absorption", "method": {"name": "r²SCAN+rVV10 by independent particles, moved to HSE06's gap, without excitons, local fields, phonons or spin–orbit coupling", "program": "dft", "known_error": "In our tests on 54 crystals with direct gaps over 1.2 eV, it missed the refractive index measured below the gap by 3% on average, while Abbe numbers were about a quarter too high, and absorption near the edge was often only half the measured."}, "notes": ["Local fields would lower the index and the absorption most for light polarised perpendicular to its layers. In our tests on four layered semiconductors, that index less the one within the layers was 0.2 to 0.6 too high, so a large birefringence may be half the real one, and a small one many times too small or of the wrong sign. If p, d or f levels of Pa form a band edge, spin–orbit coupling mixes them, which can brighten a weak or forbidden transition, though not one that parity forbids, and can shrink the spread between polarisations. r²SCAN+rVV10 misplaces the f levels of Pa, so the transitions from or to them are unreliable.", "The onsets share the error of HSE06's gap. In our three tests on gaps that end in an empty f level, HSE06 without spin–orbit coupling lay 0 to 1.1 eV above the measured optical gap.", "Coordinates of k are in the reciprocal axes of the conventional cell.", "The remaining notes are on the crystal's structure and ground state.", "Few compounds of Pa have been made, so a missing competing phase is likelier than usual.", "Where empty 5f levels set the gap, that in r²SCAN+rVV10 can be far narrower than a hybrid functional's, and we haven't tested it against measurement.", "With spin–orbit coupling a gap in r²SCAN+rVV10 is usually too narrow, so it needn't be nearer the real one than the gap without."], "caution": "Some of these results are doubtful; see the notes after them.", "values": {"refractive_index_at_long_wavelengths": 1.85, "electronic_permittivity": 3.41, "refractive_index_at_589_nm": 1.89, "refractive_index_at_589_nm_by_polarisation": {"along b": 1.86, "at 50° from c": 1.91, "at 32° from a": 1.91}, "birefringence_at_long_wavelengths": 0.039, "birefringence_at_589_nm": 0.046, "abbe_number": 24, "onset_of_direct_absorption_at_1_per_μm_eV": 4.38, "onset_above_band_gap_eV": 0.29, "onset_of_direct_absorption_at_10_per_μm_eV": 4.47, "direct_absorption_at_589_nm_per_μm": 0, "efficiency_of_an_ideal_solar_cell_0.5_μm_thick_by_direct_absorption_percent": 0.0}, "structure": {"cell": {"a": 6.364, "b": 10.959, "c": 6.354, "beta": 108.5}, "sites": [["Li", "2a", 0, 0, 0], ["Pa", "2d", 0, 0.5, 0.5], ["Cl", "4i", 0.2523, 0, 0.7445], ["Cl", "8j", 0.25, 0.3405, 0.753]], "relaxed_in": "r²SCAN+rVV10", "starting_structure": "a calculated one from the Alexandria database"}, "ground_state": {"method": "r²SCAN+rVV10", "program": "dft", "energy_above_hull_meV_per_atom": 0, "magnetic_order": "none"}, "notes_on_the_results": {"notes": ["Every transition is moved up by 1.33 eV, which makes the least direct gap 4.10 eV, as in HSE06. That is also its band gap, to within 0.02 eV.", "The transition across r²SCAN+rVV10's least direct gap, at a point near k = (0.6, 0, −0.58), is forbidden or nearly so: its Kane energy 2|p|²/m is under 0.01 eV. No transition at that point up to 3.0 eV higher has a mean Kane energy of 1 eV.", "Some polarisation reaches 1 per μm at 4.22 eV, and at 4.43 eV all of them do, a spread of 0.21 eV. The first polarisation lies at 25° from a and the last along b, 90° apart. In between, the strongest absorption falls back to 0.90 per μm, at 4.33 eV.", "Up to 11 eV, the mean ε₂, smoothed by 0.1 eV, has peaks of 3.1 at 4.6 eV and 5.6 at 7.9 eV.", "Spin–orbit coupling, which is left out, narrows the least direct gap by 0.16 eV, and may move the onsets by as much."]}, "run_times": {"this_property": ["HSE06 single point with band energies (8 atoms, 45 k-points, bands at 7 k-points): 61 s on 16 vCPUs (Intel Xeon).", "r²SCAN+rVV10 single point with independent-particle optics (8 atoms, 84 k-points, 80 bands, k·p interpolation between the k-points): 27 s on 4 vCPUs (AMD EPYC).", "r²SCAN+rVV10 single point with independent-particle optics (8 atoms, 84 k-points, 1 k-point for the optics, 29 empty bands): 21 s on 4 vCPUs (AMD EPYC).", "Together these used 19 vCPU-minutes."]}}